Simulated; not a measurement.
{"formula": "Y3Mg3PdAg2", "space_group": "P-62m", "property": "orbital make-up of the electronic states", "method": {"name": "r²SCAN, with Löwdin's projections of the states", "program": "our DFT code", "known_error": "In our tests on 61 crystals, our DFT code and VASP agreed within 0.05 eV on a centre and 1 point on a share nine times in ten, but another choice of orbitals often changes a share by 10 to 60% of itself, and typically moves a centre by 0.1 eV, or by 0.3 for an early metal's d and 0.7 for a metal's p."}, "notes": ["Our DFT code projects the states on free atoms' orbitals, made orthogonal by Löwdin's method, and our own script averages over energy, so counts and shares are approximate.", "A shell's centre is the mean energy of the middle 80% of its filled states, over all its element's atoms, and its marks are the means around their 10% and 90% points. Its count includes its share of the bonds, so a formally empty shell has one too.", "Energies are from the Fermi level, and states are counted down to −12 eV, or −17 for Y 4d. A shell may have gaps between its marks, so its centre is a mean and needn't be a level. Weight in a distant band can pull a mark far out, and the centre too.", "Densities of states are of both spins, and are converged to about 5%, except beside narrow peaks and in dips. Those at the Fermi level are averaged over about 0.1 eV, so beside a steep edge they take in its tail.", "The rest of the states lies in shells that aren't named, such as most elements' outer s, or in no orbital, as between the atoms. Most metals' empty p shells aren't projected on, so their neighbours' counts and shares take in part of that weight.", "The d shell of Y is wide enough to take in part of the neighbours' states, so its weight in the filled states and at the Fermi level can be too high."], "values": {"filled_shells": {"Y 4d": {"electrons_per_atom": 2.2, "centre_eV": -1.65, "lower_mark_eV": -4.6, "upper_mark_eV": -0.1}, "Pd 4d": {"electrons_per_atom": 9.5, "centre_eV": -3.29, "lower_mark_eV": -3.8, "upper_mark_eV": -2.6}, "Ag 4d": {"electrons_per_atom": 9.7, "centre_eV": -5.41, "lower_mark_eV": -5.6, "upper_mark_eV": -5.1}}, "states_at_the_fermi_level_per_eV_per_atom": 0.97, "mean_states_per_eV_per_atom_in_ranges_from_the_fermi_level": {"−1.5 to 0 eV": 0.52, "−0.3 to 0 eV": 0.89, "0 to 0.3 eV": 0.94, "0 to 1.5 eV": 0.65}, "shares_at_the_fermi_level_percent": {"Y 4d": 58, "Pd 4d": 2, "Ag 4d": 1, "the rest": 38}, "states_at_the_fermi_level_per_eV_per_atom_of_its_element": {"Y 4d": 1.68, "Pd 4d": 0.21, "Ag 4d": 0.058}}, "structure": {"cell": {"a": 7.563, "c": 4.167}, "sites": [["Y", "3f", 0.4061, 0, 0], ["Mg", "3g", 0.7617, 0, 0.5], ["Pd", "1a", 0, 0, 0], ["Ag", "2d", "1/3", "2/3", 0.5]], "relaxed_in": "r²SCAN", "starting_structure": "a calculated one from the Open Quantum Materials Database"}, "ground_state": {"method": "r²SCAN", "program": "our DFT code", "energy_above_hull_meV_per_atom": 12, "magnetic_order": "none"}, "notes_on_the_results": {"notes": ["Within 1.5 eV of the Fermi level the density of states, per eV and atom and averaged over about 0.1 eV, is highest (0.98) at −0.05 eV. It stays above half of that from −0.42 to +0.83 eV. Within 1.5 eV of the Fermi level it is lowest (0.24) at −1.10 eV."]}, "run_times": {"this_property": ["Our DFT code, r²SCAN single point with density of states (9 atoms, 324 k-points, 1,600-point k-mesh for the density of states): 22 s on 16 vCPUs (AMD EPYC)."]}}